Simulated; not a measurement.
{"formula": "SrCuNb2O6F", "space_group": "I-4m2", "property": "elastic stiffness", "method": {"name": "r²SCAN, from the stresses under strains of about 1% with the atoms relaxed, at 0 K", "program": "dft", "known_error": "In our tests of r²SCAN on semiconductors and insulators without moments, the bulk modulus was typically 6% from the measured one (167 crystals), and the shear modulus 4%, mostly too high (57). The strained cells have tetrahedra with Blöchl's correction."}, "notes": ["The constants are the independent ones, in Voigt's notation, with x along a and y in the plane of a and b.", "The first three moduli are a polycrystal's, as Hill's means of Reuss's and Voigt's bounds, and they give the sound speeds and the Debye temperature. The hydrostatic bulk modulus is a single crystal's, in the limit of zero pressure. The minimum conductivity is Cahill's estimate of what vibrations alone would carry in the same solid fully disordered, at high temperature, and isn't the crystal's.", "An elastically stable crystal can still have unstable vibrations.", "The remaining notes are on the crystal's structure and ground state.", "r²SCAN binds monovalent Cu in oxides too weakly against divalent Cu and the metal, by about 0.1 eV for each Cu atom in our test against measurement. So it makes Cu₂O unstable against CuO and Cu, though the real one is stable.", "r²SCAN puts Cu's and Ag's filled d levels too high, so such a compound's gap is typically 0.8 to 1.5 eV too narrow, and can close."], "structure": {"cell": {"a": 3.817, "c": 19.97}, "sites": [["Sr", "2a", 0, 0, 0], ["Cu", "2c", 0, 0.5, 0.25], ["Nb", "4e", 0, 0, 0.3779], ["O", "4e", 0, 0, 0.2879], ["O", "4f", 0, 0.5, 0.0934], ["O", "4f", 0, 0.5, 0.5965], ["F", "2b", 0, 0, 0.5]], "relaxed_in": "r²SCAN", "starting_structure": "a calculated one from the Materials Project"}, "values": {"bulk_modulus_GPa": 101, "shear_modulus_GPa": 45.4, "young_modulus_GPa": 119, "poisson_ratio": 0.31, "elastically_stable": true, "elastic_constants_GPa": {"C11": 215, "C12": 114, "C13": 67.0, "C33": 95.8, "C44": 36.8, "C66": 75.3}, "density_g_per_cm3": 5.16, "hydrostatic_bulk_modulus_GPa": 89.2, "bulk_modulus_bounds_GPa": [89.2, 113], "shear_modulus_bounds_GPa": [42.5, 48.3], "universal_anisotropy_index": 0.95, "bulk_over_shear_modulus": 2.23, "young_moduli_along_x_y_z_GPa": [141, 141, 68.5], "linear_compressibilities_along_x_y_z_per_TPa": [1.28, 1.28, 8.65], "longitudinal_sound_speed_km_per_s": 5.6, "transverse_sound_speed_km_per_s": 2.97, "mean_sound_speed_km_per_s": 3.32, "debye_temperature_K": 417, "minimum_lattice_thermal_conductivity_W_per_m_K": 1.1}, "ground_state": {"method": "r²SCAN", "program": "dft", "energy_above_hull_meV_per_atom": 60, "magnetic_order": "none"}, "run_times": {"this_property": ["r²SCAN relaxation in a fixed cell for the elastic constants, 5 runs (11 atoms, 18×18×18 k-mesh): from 33 s (1 step) to 2.3 min (9 steps) on 16 vCPUs, summing to 7.0 min.", "r²SCAN single point for the elastic constants (11 atoms, 18×18×18 k-mesh): 20 s on 16 vCPUs (AMD EPYC).", "Together these used 2.0 vCPU-hours."]}}